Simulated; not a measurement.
{"formula": "Sc2(SeO3)2(SeO4)", "space_group": "P2_1/c", "property": "point defect", "of": {"defect": "C on O's site", "site": ["O", "4e", 0.2734, 0.725, 0.8833]}, "method": {"name": "r²SCAN supercell at one k-point, searched from several starting structures in PBEsol, corrected for its size, and set against HSE06's band edges", "program": "VASP 6.6.1, with our DFT code for the band edges and the permittivity, and pydefect 0.10.1 for the correction", "known_error": "Twenty-four acceptors' levels were 0.26 eV from measured ones on average, and mostly too deep, and localised holes were up to 0.8 eV too deep; formation energies were 0.5 eV off for Schottky and Frenkel pairs, nearly all in halides, and a like calculation of neutral oxygen vacancies was 0.8 eV off."}, "notes": ["The remaining notes are on the crystal's structure and ground state.", "The gap in r²SCAN is typically 20 to 30% too narrow, by our tests."], "caution": "Some of these results are doubtful; see the notes after them.", "values": {"host_band_gap_eV": 5.67, "stable_charges": null, "transition_levels": [{"charges": "0/-1", "above_valence_band_eV": null, "below_conduction_band_eV": null}, {"charges": "-1/-2", "above_valence_band_eV": 3.88, "below_conduction_band_eV": 1.79, "kind": "hole localised at the defect"}], "formation_energy_with_fermi_level_at_valence_band_top_eV": {"0": null, "-1": 7.21, "-2": 11.09}, "formation_energy_with_fermi_level_in_mid_gap_eV": 4.38, "growth_for_these_energies": {"chemical_potentials_from_elements_at_0_K_eV": {"C": -3.02, "O": -0.54}, "in_equilibrium_with": ["solid Sc₂(SeO₃)₃ from the Materials Project", "solid CO₂ from the Materials Project"]}, "unpaired_electrons": {"-1": 1, "-2": 0}, "capture_of_a_carrier": {"charge_before": -1, "captures": "electron", "zero_phonon_line_eV": 1.79, "relaxation_energy_eV": 0.68, "mean_phonon_energy_meV": 71, "huang_rhys_factor": 9.6, "classical_barrier_to_nonradiative_capture_eV": 0.45, "emission_peak_if_radiative_eV": 1.11, "emission_width_at_300_K_eV": 0.55}}, "structure": {"cell": {"a": 6.555, "b": 10.881, "c": 12.775, "beta": 104.01}, "sites": [["Sc", "4e", 0.1991, 0.1602, 0.409], ["Sc", "4e", 0.2688, 0.7093, 0.5368], ["Se", "4e", 0.1397, 0.6478, 0.7794], ["Se", "4e", 0.2869, 0.1039, 0.0454], ["Se", "4e", 0.3207, 0.5304, 0.1491], ["O", "4e", 0.0701, 0.1954, 0.0011], ["O", "4e", 0.0808, 0.2208, 0.7714], ["O", "4e", 0.0896, 0.5089, 0.815], ["O", "4e", 0.1236, 0.6305, 0.0864], ["O", "4e", 0.2294, 0.5282, 0.4784], ["O", "4e", 0.2734, 0.725, 0.8833], ["O", "4e", 0.2901, 0.6357, 0.6934], ["O", "4e", 0.3121, 0.0743, 0.5531], ["O", "4e", 0.4124, 0.1808, 0.9611], ["O", "4e", 0.4913, 0.1319, 0.3688]], "relaxed_in": "r²SCAN", "starting_structure": "a measured one from the Crystallography Open Database"}, "ground_state": {"method": "r²SCAN", "program": "our DFT code", "energy_above_hull_meV_per_atom": 0, "magnetic_order": "none"}, "notes_on_the_results": {"notes": ["Charges from +4 to −2 were calculated, in a supercell of 120 atoms whose images lie 12.7 Å apart. There, at one mean-value k-point, away from Γ, VASP relaxed 28 defect structures with PBEsol, and then, with r²SCAN, the best at each charge that the defect held. A relaxation stops, often at its first step in the second functional, once it is predicted to gain under 4 meV more in the first or 8 meV in the second, and that gain is counted. One that runs out of steps may have up to 50 meV left. The size correction (after Kumagai and Oba) uses a static permittivity of 6.9 to 11.3 by axis. Of three sites it is on the one that is lowest at a charge of −2, by 0.02 and 0.85 eV in PBEsol. Its other charges were started only there, and on another site its levels may differ. Of the ten sites that O has, only three were calculated.", "Aligned by the mean electrostatic potential, HSE06's valence-band top lies 0.61 eV below r²SCAN's, and its conduction-band bottom 0.59 eV above r²SCAN's, whose gap is 4.47 eV with the supercell's settings. Unless it is said below, a deep level stays put while those edges move, so its depth changes by that edge's shift.", "The level (0/−1) isn't given: a further hole may well be held like the one before it, but this method can't show how deeply. At the level (−1/−2) the hole is localised on a single Se (one with 2 O neighbours). Its energy is taken from the orbital that it empties, in the distorted cell with that orbital filled, since r²SCAN would spread it out, and moves with the valence-band top from r²SCAN to HSE06.", "At a charge of −2, it has 3 O at 1.26 to 1.31 Å, where O had 1 Se at 1.64 Å (of which 1 Se is now 3.84 Å away), and lies 3.3 Å off the site, and one Se atom has moved 1.5 Å off its site. At a charge of +1, with one unpaired electron and 81% of the atoms' spin on one Se and one O, it has 3 O at 1.23 to 1.38 Å, where O had 1 Se at 1.64 Å (of which 1 Se is now 3.70 Å away), and lies 3.2 Å off the site, and one Se atom has moved 1.2 Å away from the defect's site. At a charge of +2, it has 3 O at 1.22 to 1.34 Å, where O had 1 Se at 1.64 Å (of which 1 Se is now 3.56 Å away), and lies 3.0 Å off the site, and 3 O atoms have moved 0.7 to 1.0 Å off their sites. At a charge of +4, it has 2 O at 1.17 Å, where O had 1 Se at 1.64 Å (of which 1 Se is now 3.29 Å away), and lies 3.5 Å off the site, and one O atom has moved 2.2 Å towards the defect's site. At a charge of −1 the defect has the localised hole. 56% of its orbital is on one Se, with 25% in all on two O nearby. The Se's 2 bonds to O, of 1.80 Å, shorten by 0.07 Å.", "By these energies the crystal can't form from O₂ at 1000 K and 1 bar (−1.10 eV for O), so the growth that needs the least of that gas is taken, whether or not it is the best.", "At a charge of −1 the defect can capture an electron from the conduction-band bottom, which frees 1.79 eV. The atoms then move, by 2.3 amu^½ Å in mass-weighted distance, and give 0.68 eV to phonons, so the emission peaks at 1.11 eV. Of that relaxation, 0.24 eV is the correction for the cell's size, mostly for the ions' polarisation beyond it. The motion and its forces are only those within the cell. By the forces that set off that motion, the phonons' mean energy is 71 meV, and so the Huang–Rhys factor is 9.6. That makes the band 0.51 eV wide at half its height in the cold, and 0.55 eV at 300 K. The two states' parabolas cross 0.45 eV up, which is the classical barrier to capture without light. Any error in HSE06's gap passes into these energies. Stiff modes rule the phonons' mean energy, so the Huang–Rhys factor is a lower bound. The electron is taken from its band's edge, though by this method it first traps itself in this crystal, by 1.77 eV, which would lower the zero-phonon line by as much. In our tests in GaN, this method's emission peaks were 0.15 to 0.9 eV too low.", "At a charge of −2 at least one starting structure didn't settle, or rearranged the whole cell, and is left out.", "These further numbers aren't settled. States at a charge of +3 and 0 aren't counted, since this method can't put a further, loosely held hole on the same footing as the trapped first one. If they are counted, then by r²SCAN's own states, at +4, +3, +2, +1, 0, −1 and −2, without the trapped one, (+4/+3) lies 0.81 eV above the valence-band top, (+3/+2) lies 1.27 eV above the valence-band top, the metastable (0/−1) lies 2.54 eV above the valence-band top and (+1/−1) lies 2.70 eV above the valence-band top.", "By this method a hole also traps itself in the perfect crystal, by 0.85 eV, so no more than the rest of its depth binds it to the defect. Whether a charge more positive than 0 is stable isn't known, since that turns on an energy that this method can't give.", "These numbers aren't settled, and are only for information. The charges that came out stable are +4, +2, +1, −1 and −2. With the Fermi level at the valence-band top, the formation energy came out at −1.16 eV at a charge of +4, 0.92 eV at +2, 2.21 eV at +1 and 6.96 eV or less at 0. A bound isn't a run's energy, but that of the next charge with a weakly bound carrier added. Counted from the valence-band top, the runs put the level (+4/+2) at 1.04 eV, the level (+2/+1) at 1.29 eV and the level (+1/−1) at 2.50 eV.", "With the Fermi level less than 0.12 eV below the conduction-band bottom its energy is below zero, so it would form until it had pushed the Fermi level back.", "By this method, the last electron at a charge of −2 is bound hardly more deeply, if at all, than one that traps itself in the perfect crystal, which gains 1.77 eV with its self-interaction avoided. So it may belong or pass to the host, and that charge may not be stable. At a charge of −2, +1, +2 and +4 it has moved so far that it is really an interstitial beside a vacancy. Only the nearest neighbours are listed, so longer bonds may be left out. HSE06 often makes so wide a gap too narrow, by a few tenths of an eV or, in the widest, by over 2 eV, so levels may lie further from one edge or both than is given, and one just inside the true gap may be missed. The edges' error also passes into the formation energies of charged states, and of those with a shallow or localised carrier."]}, "run_times": {"this_property": ["Our DFT code, r²SCAN single point (60 atoms, 16 k-points): 17 s on 16 vCPUs (AMD EPYC).", "Our DFT code, HSE06 single point with band energies (60 atoms, 6 k-points, bands at 4 k-points): 6.6 min on 32 vCPUs (AMD EPYC).", "Our DFT code, r²SCAN single point with band energies (60 atoms, 30 k-points, bands at 4 k-points): 25 s on 16 vCPUs (AMD EPYC).", "Our DFT code, r²SCAN DFPT Γ-point phonons, permittivity and Born charges with their ground state (60 atoms, 16 k-points, further k-points of its own for the field's response): 7.9 min on 16 vCPUs (AMD EPYC).", "pydefect, finite-size charge corrections, 43 runs: 2 to 6 s each on 4 vCPUs, summing to 2.2 min.", "Its runs, timed or not, include those on the perfect crystal, and any on an element, but not those behind its hull of competing phases."]}}